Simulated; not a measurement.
{"formula": "Ca2PtCu3Ge4", "space_group": "P-4m2", "property": "optical response and colour of a metal", "method": {"name": "r²SCAN", "program": "dft", "known_error": "In our tests on 21 metals, its reflectance near 633 nm missed the measured one by 4 percentage points in the median, but by 19 to 28 in copper, TiN and AuAl₂, and in an earlier test by 38 in VN."}, "notes": ["The spectrum is that of independent particles, without local fields or spin–orbit coupling. The free electrons' damping isn't calculated, but taken as 0.1 eV. The transitions between bands are smeared by 0.1 eV, and their lifetimes, which would smooth peaks and dips, are left out.", "A reflectance is a flat surface's at normal incidence, and the colour is that of its mirror reflection in daylight. They and ε are means over polarisations. The film is free-standing and has that mean ε, and the sunlight is AM1.5G. The sphere is far smaller than the wavelength, and a value for a range is a mean over photon energy. The dip is the lowest clear local minimum from 390 to 750 nm, and its place is only rough.", "r²SCAN puts the filled d bands of Cu too high, so any transitions from them begin too low, in a true metal by some tenths of an eV.", "The lowest plasmon is taken as the first energy at which ε₁ rises through zero with an ε₂ under 2, or under 5 if that zero is sharp. The strongest peak of energy loss can lie far higher. Over 8 eV ε₁ often grazes zero, so the plasmon can be many eV wide, and another zero could have counted. Its energy hasn't been tested against measurement."], "structure": {"cell": {"a": 4.188, "c": 10.069}, "sites": [["Ca", "2g", 0, 0.5, 0.25], ["Pt", "1a", 0, 0, 0], ["Cu", "1b", 0.5, 0.5, 0], ["Cu", "2g", 0, 0.5, 0.6302], ["Ge", "1c", 0.5, 0.5, 0.5], ["Ge", "1d", 0, 0, 0.5], ["Ge", "2g", 0, 0.5, 0.867]], "relaxed_in": "r²SCAN", "starting_structure": "a calculated one from the Alexandria database"}, "values": {"unscreened_plasma_energy_of_free_electrons_eV": 5.62, "least_unscreened_plasma_energy_over_polarisations_eV": 4.13, "polarisation_of_plasmon_and_onset": "across c", "lowest_plasmon_eV": 15.05, "interband_onset_eV": null, "reflectance_percent": {"450 nm": 34, "550 nm": 63, "633 nm": 71, "650 nm": 72}, "permittivity_at_633_nm": {"ε1": -11, "ε2": 10}, "dip_in_reflectance": {"wavelength_nm": 440, "reflectance_percent": 31}, "interband_ε2": {"0.5 eV": 52, "0.75 eV": 46, "1 eV": 29, "1.25 eV": 29, "1.5 eV": 19, "2 eV": 9.1, "3 eV": 8.0, "5 eV": 7.8}, "plasmonic_quality_−ε1/ε2_at_633_nm": 1.2, "colour_CIELAB": {"L*": 83, "a*": -2, "b*": 26, "C*": 26}, "sunlight_absorbed_by_an_opaque_piece_percent": 32, "daylight_through_a_10_nm_film_percent": 44, "width_of_hyperbolic_range_eV": 0.0, "absorption_of_a_small_sphere_in_water_um2_per_um3": {"400 to 700 nm": 28, "700 to 1350 nm": 4.2}, "mean_interband_ε2_from_800_to_2500_nm": 34}, "ground_state": {"method": "r²SCAN", "program": "dft", "energy_above_hull_meV_per_atom": 46, "magnetic_order": "none"}, "notes_on_the_results": {"notes": ["The free electrons' plasma energy is 5.62 eV (6.2 across c and 4.1 along c). The plasmon is given for light polarised across c, where the crystal conducts best. That polarisation's ε₁ first rises through zero at 2.80 eV, but with an ε₂ of 5.8 that is too damped to count as a plasmon. The lowest zero that is sharp, or has little loss, is the plasmon at 15.05 eV.", "Up to 8 eV, the mean ε₂ of the transitions between bands has a local peak of 9.2 at 3.6 eV. For light polarised across c, the ε₂ of the transitions between bands is already over 1 at 0.3 eV, the lowest energy that is looked at, so no onset is given. A clear window, in which it stays under 1 just above the plasmon, is looked for only where the plasmon lies under 5 eV.", "At 633 nm, by axis, ε is −13 + 8.7i across c and −7.6 + 13i along c. Depending on the polarisation, it reflects 77% across c and 61% along c, a contrast of 15 points by the unrounded values.", "Between 0.5 and 5 eV, a small sphere of it in water absorbs with its most prominent peak at 2.64 eV, where its cross-section for each volume is 48 μm² per μm³ and ε is −2.9 + 5.3i for the polarisation that absorbs most. By 5 eV that cross-section has risen further, to 61. The sphere's plasmon needs ε₁ near −3.5 and a small ε₂.", "From 3.10 eV to 4.98 eV, ε₁ is negative for one polarisation and positive for another, and that is the widest of several such stretches. But to count as hyperbolic it has to be larger in size than ε₂ in both, and no such range is 0.05 eV wide. Within that stretch it comes nearest at 3.76 eV, where ε is −1.3 + 8.5i across c and 2.5 + 10i along c."]}, "run_times": {"this_property": ["r²SCAN single point with independent-particle optics (10 atoms, 384 k-points, 192-point k-mesh for the optics, 146 bands, k·p interpolation between the k-points): 71 s on 4 vCPUs (AMD EPYC)."]}}